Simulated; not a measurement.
{"formula": "Ag5SbS4", "space_group": "Cmc2_1", "property": "formation and cohesive energy", "units": {"formation energy": "eV per atom", "cohesive energy": "eV per atom"}, "notes": ["The measured volume is a single paper's, mostly at room temperature, and other papers' can differ from it by 1 or 2%.", "These energies are for 0 K, without zero-point motion, and without spin–orbit coupling unless their method names it.", "The starting structure is a measured one from the Crystallography Open Database, with 20 atoms in the primitive cell.", "A method without structure_from relaxed the crystal itself. Its time sums all of its runs on this crystal, with any search of magnetic orders. A method with structure_from starts from that ground state, whose runs its time leaves out, and so does one with relaxed_again_from, which then relaxes the crystal by its own method. Runs on elements and free atoms, which many crystals share, are mostly left out too. Machines differ, so like runs' times can differ severalfold. K-points are counted before symmetry."], "caution": "Some of these results are doubtful; see the notes after them.", "calculated": {"the local density approximation": [{"method": "LDA", "program": "our DFT code", "notes": ["Its PAW files were made for PBE, and in tests two programs' LDA formation energies typically differed by 0.01 eV per atom, and by 0.02 in oxides."], "caution": "Some of these results are doubtful; see the notes after them.", "values": {"formation energy": -0.1}, "volume_above_measured_percent": -8.9, "vCPU_hours": 0.75, "longest_run": "Our DFT code, LDA single point with band energies (20 atoms, 60 k-points, bands at 24 k-points): 69 s on 4 vCPUs (Intel Xeon)"}], "GGAs": [{"method": "BLYP", "program": "our DFT code", "caution": "Some of these results are doubtful; see the notes after them.", "values": {"formation energy": -0.151}, "volume_above_measured_percent": 26.9, "vCPU_hours": 0.71, "longest_run": "Our DFT code, BLYP single point (20 atoms, 128 k-points): 83 s on 4 vCPUs (Intel Xeon)"}, {"method": "PBE", "program": "VASP 6.6.1", "values": {"formation energy": -0.1}, "volume_above_measured_percent": 7.2}, {"method": "PBE", "program": "our DFT code", "values": {"formation energy": -0.106}, "volume_above_measured_percent": 7.3, "vCPU_hours": 0.44, "longest_run": "Our DFT code, PBE single point (20 atoms, 128 k-points): 58 s on 4 vCPUs (Intel Xeon)"}, {"method": "PBEsol", "program": "our DFT code", "values": {"formation energy": -0.102}, "volume_above_measured_percent": -3.9, "vCPU_hours": 0.43, "longest_run": "Our DFT code, PBEsol single point with band energies (20 atoms, 60 k-points, bands at 11 k-points): 55 s on 4 vCPUs (Intel Xeon)"}, {"method": "PBEsol", "program": "VASP 6.6.1", "values": {"formation energy": -0.099}, "volume_above_measured_percent": -4.9}, {"method": "revPBE", "program": "our DFT code", "caution": "Some of these results are doubtful; see the notes after them.", "values": {"formation energy": -0.088}, "volume_above_measured_percent": 18.1, "vCPU_hours": 0.57, "longest_run": "Our DFT code, revPBE single point (20 atoms, 128 k-points): 71 s on 4 vCPUs (Intel Xeon)"}, {"method": "RPBE", "program": "our DFT code", "caution": "Some of these results are doubtful; see the notes after them.", "values": {"formation energy": -0.096}, "volume_above_measured_percent": 22.5, "vCPU_hours": 0.67, "longest_run": "Our DFT code, RPBE single point (20 atoms, 128 k-points): 74 s on 4 vCPUs (Intel Xeon)"}], "GGAs with dispersion forces": [{"method": "BEEF-vdW", "program": "VASP 6.6.1", "values": {"formation energy": -0.125}, "volume_above_measured_percent": 10.2}, {"method": "optB86b-vdW", "program": "VASP 6.6.1", "values": {"formation energy": -0.112}, "volume_above_measured_percent": -1.2}, {"method": "optB88-vdW", "program": "VASP 6.6.1", "values": {"formation energy": -0.134}, "volume_above_measured_percent": 2.9}, {"method": "PBE+D3", "program": "our DFT code", "values": {"formation energy": -0.106}, "volume_above_measured_percent": -3.7, "vCPU_hours": 0.5, "longest_run": "Our DFT code, PBE+D3 single point with band energies (20 atoms, 60 k-points, bands at 15 k-points): 65 s on 4 vCPUs (Intel Xeon)"}, {"method": "rev-vdW-DF2", "program": "VASP 6.6.1", "values": {"formation energy": -0.118}, "volume_above_measured_percent": 0.1}, {"method": "revPBE+D3", "program": "our DFT code", "values": {"formation energy": -0.108}, "volume_above_measured_percent": -6.6, "vCPU_hours": 0.72, "longest_run": "Our DFT code, revPBE+D3 single point with band energies (20 atoms, 60 k-points, bands at 25 k-points): 66 s on 4 vCPUs (Intel Xeon)"}, {"method": "rVV10", "program": "VASP 6.6.1", "values": {"formation energy": -0.12}, "volume_above_measured_percent": 5.1}, {"method": "vdW-DF-cx", "program": "VASP 6.6.1", "values": {"formation energy": -0.105}, "volume_above_measured_percent": -4.0}, {"method": "vdW-DF2", "program": "VASP 6.6.1", "values": {"formation energy": -0.19}, "volume_above_measured_percent": 21.3}, {"method": "vdW-DF3-opt2", "program": "VASP 6.6.1", "values": {"formation energy": -0.119}, "volume_above_measured_percent": -1.0}], "meta-GGAs": [{"method": "LAK", "program": "VASP 6.6.1", "values": {"formation energy": -0.267}, "volume_above_measured_percent": 13.2}, {"method": "MS2", "program": "VASP 6.6.1", "caution": "Some of these results are doubtful; see the notes after them.", "values": {"formation energy": -0.052}, "volume_above_measured_percent": -2.5}, {"method": "OFR2", "program": "VASP 6.6.1", "notes": ["In our tests this functional took one or more elements, which it isn't run on, to energies that seem too low by over 0.1 eV per atom. A compound could do the same."], "values": {"formation energy": -0.131}, "volume_above_measured_percent": -1.3}, {"method": "r²SCAN", "program": "our DFT code", "values": {"formation energy": -0.182, "cohesive energy": 3.05}, "volume_above_measured_percent": 2.2, "vCPU_hours": 0.3, "longest_run": "Our DFT code, r²SCAN single point (20 atoms, 96 k-points): 47 s on 4 vCPUs (AMD EPYC)"}, {"method": "r²SCAN", "program": "VASP 6.6.1", "values": {"formation energy": -0.183, "cohesive energy": 3.04}, "volume_above_measured_percent": 2.2}, {"method": "r²SCAN", "program": "ABINIT 10.8.3", "values": {"formation energy": -0.179}, "volume_above_measured_percent": 2.0}, {"method": "r²SCAN+D3", "program": "our DFT code", "values": {"formation energy": -0.175}, "volume_above_measured_percent": -1.5, "vCPU_hours": 0.42, "longest_run": "Our DFT code, r²SCAN+D3 single point (20 atoms, 90 k-points): 60 s on 4 vCPUs (Intel Xeon)"}, {"method": "r²SCAN+D4", "program": "our DFT code", "values": {"formation energy": -0.185}, "volume_above_measured_percent": -0.6, "vCPU_hours": 0.37, "longest_run": "Our DFT code, r²SCAN+D4 single point (20 atoms, 90 k-points): 58 s on 4 vCPUs (Intel Xeon)"}, {"method": "r²SCAN+rVV10", "program": "our DFT code", "values": {"formation energy": -0.174, "cohesive energy": 3.27}, "volume_above_measured_percent": -1.2, "vCPU_hours": 0.42, "longest_run": "Our DFT code, r²SCAN+rVV10 single point with band energies (20 atoms, 36 k-points, bands at 7 k-points): 44 s on 4 vCPUs (Intel Xeon)"}, {"method": "r²SCAN-L", "program": "VASP 6.6.1", "notes": ["In our tests this functional took one or more elements, which it isn't run on, to energies that seem too low by over 0.1 eV per atom. A compound could do the same."], "values": {"formation energy": -0.182}, "volume_above_measured_percent": 3.5}, {"method": "SCAN", "program": "VASP 6.6.1", "values": {"formation energy": -0.146}, "volume_above_measured_percent": 1.5}, {"method": "r²SCAN+rVV10, corrected for spin–orbit coupling", "program": "our DFT code", "structure_from": "r²SCAN+rVV10", "spin_orbit_shift_from": {"formation energy": "r²SCAN+rVV10+SOC in our DFT code"}, "values": {"formation energy": -0.169}, "vCPU_hours": 0.24, "longest_run": "Our DFT code, r²SCAN+rVV10+SOC single point with band energies (20 atoms, 16 k-points, bands at 13 k-points): 54 s on 16 vCPUs (Intel Xeon)"}, {"method": "r²SCAN, corrected for spin–orbit coupling", "program": "our DFT code", "structure_from": "r²SCAN", "spin_orbit_shift_from": {"formation energy": "r²SCAN+SOC in our DFT code"}, "values": {"formation energy": -0.178}, "vCPU_hours": 0.16, "longest_run": "Our DFT code, r²SCAN+SOC single point with band energies (20 atoms, 16 k-points, bands at 13 k-points): 36 s on 16 vCPUs (AMD EPYC)"}], "hybrid functionals": [{"method": "HSE06", "program": "our DFT code", "values": {"formation energy": -0.183}, "volume_above_measured_percent": 5.5, "vCPU_hours": 1.4, "longest_run": "Our DFT code, HSE06 single point with band energies (20 atoms, 45 k-points, bands at 1 k-point): 92 s on 16 vCPUs (AMD EPYC)"}, {"method": "HSE06", "program": "VASP 6.6.1", "values": {"formation energy": -0.174}, "volume_above_measured_percent": 7.6}, {"method": "HSE06+D3", "program": "our DFT code", "values": {"formation energy": -0.16}, "volume_above_measured_percent": -4.8, "vCPU_hours": 1.8, "longest_run": "Our DFT code, HSE06+D3 relaxation (20 atoms, 3×3×3 k-mesh, 9 steps): 2.5 min on 16 vCPUs (AMD EPYC)"}, {"method": "HSEsol", "program": "our DFT code", "values": {"formation energy": -0.175}, "volume_above_measured_percent": -1.6, "vCPU_hours": 4.8, "longest_run": "Our DFT code, HSEsol relaxation (20 atoms, 3×3×3 k-mesh, 6 steps): 9.9 min on 16 vCPUs (AMD EPYC)"}, {"method": "PBE0", "program": "our DFT code", "values": {"formation energy": -0.195}, "volume_above_measured_percent": 5.1, "vCPU_hours": 1.9, "longest_run": "Our DFT code, PBE0 relaxation (20 atoms, 3×3×3 k-mesh, 6 steps): 3.2 min on 16 vCPUs (AMD EPYC)"}, {"method": "r²SCAN0", "program": "our DFT code", "values": {"formation energy": -0.255}, "volume_above_measured_percent": 2.9, "vCPU_hours": 2.1, "longest_run": "Our DFT code, r²SCAN0 relaxation (20 atoms, 3×3×3 k-mesh, 6 steps): 3.9 min on 16 vCPUs (Intel Xeon)"}, {"method": "r²SCANh", "program": "our DFT code", "values": {"formation energy": -0.211}, "volume_above_measured_percent": 2.5, "vCPU_hours": 1.5, "longest_run": "Our DFT code, r²SCANh single point with band energies (20 atoms, 45 k-points, bands at 2 k-points): 2.1 min on 16 vCPUs (Intel Xeon)"}, {"method": "HSE06, corrected for spin–orbit coupling", "program": "our DFT code", "structure_from": "HSE06", "spin_orbit_shift_from": {"formation energy": "r²SCAN+SOC in our DFT code"}, "values": {"formation energy": -0.179}, "vCPU_hours": 2.5, "longest_run": "Our DFT code, HSE06+SOC single point with band energies (20 atoms, 16 k-points, bands at 1 k-point): 8.9 min on 16 vCPUs (Intel Xeon)"}]}, "without_a_value": [{"methods": ["B3LYP in our DFT code"], "why": "It ran, and gave no value of this that we count. Its report says: Elemental Sb couldn't be calculated in B3LYP, so there is no formation energy."}, {"methods": ["AM05 in VASP"], "why": "It ran, and gave no value of this that we count. Its report says: Elemental S couldn't be calculated in AM05, so there is no formation energy."}, {"methods": ["revTPSS in VASP"], "why": "It gave no result. It was stopped before it finished."}], "notes_on_the_results": {"notes_on_several_methods": [{"methods": ["LDA", "BLYP", "revPBE", "RPBE", "MS2"], "note": "Its relaxation moved far from the starting structure, so its bonding may differ from the real crystal's."}]}}